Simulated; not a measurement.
{"formula": "BaDyCo4O7", "space_group": "Cmc2_1", "property": "Bader charges", "method": {"name": "r²SCAN+U (U = 2.3 eV on Co), with Bader's analysis of the density", "program": "our DFT code", "known_error": "In our tests on ten compounds of lanthanides with 4f in the core, our DFT code's charge on the lanthanide was 0.03 to 0.08 e higher than VASP's, and no other element's differed by more."}, "notes": ["Sites are numbered by element in the order of the structure's list, and are given only where an element's atoms differ by 0.05 e or more.", "A Bader charge is not an oxidation state: in a salt it's usually smaller, and in an alloy it also counts how the atoms share the space.", "Our own script averages the atoms' charges, and gives any maximum of the density on a bond between two like atoms of a non-metal or metalloid to those atoms.", "The remaining notes are on the crystal's structure and ground state.", "Dy is calculated as trivalent, with its 4f electrons held in the core, so their moment and levels are left out. Its PAW file is pslibrary's, regenerated with an added f projector that was set by agreement with VASP.", "In our tests on oxides, the gap in r²SCAN with a U missed measured ones by 0.5 eV on average, and was about as often too wide as too narrow.", "r²SCAN+U can choose the wrong magnetic order, or give one to a crystal that really has none.", "With a U, an order of the d orbitals can distort a crystal far more than it really does."], "structure": {"cell": {"a": 6.335, "b": 10.941, "c": 10.29}, "sites": [["Ba", "4a", 0, 0.1832, 0], ["Dy", "4a", 0, 0.1533, 0.3688], ["Co", "4a", 0, 0.3411, 0.6764], ["Co", "4a", 0, 0.4984, 0.4388], ["Co", "8b", 0.2458, 0.098, 0.6917], ["O", "4a", 0, 0.0327, 0.7812], ["O", "4a", 0, 0.3352, 0.4851], ["O", "4a", 0, 0.4923, 0.2556], ["O", "8b", 0.2299, 0.4118, 0.0014], ["O", "8b", 0.235, 0.2286, 0.2298]], "relaxed_in": "r²SCAN+U (U = 2.3 eV on Co)", "starting_structure": "a calculated one from the Materials Project"}, "values": {"mean_charges_e": {"Ba": 1.6, "Dy": 2.21, "Co": 1.36, "O": -1.32}, "charges_of_unlike_sites_e": {"Co1": 1.29, "Co2": 1.57, "Co3": 1.29, "O1": -1.36, "O2": -1.3, "O3": -1.27, "O4": -1.31, "O5": -1.35}, "mean_basin_volumes_Å3": {"Ba": 24.8, "Dy": 13.4, "Co": 10.6, "O": 14.0}}, "ground_state": {"method": "r²SCAN+U", "program": "our DFT code", "energy_above_hull_meV_per_atom": 11, "magnetic_order_without_4f_moments": "antiferromagnetic"}, "notes_on_the_results": {"notes": ["The remaining notes are on the crystal's structure and ground state.", "The crystal's relaxation began in space group P6_3mc with 26 atoms in the primitive cell, and didn't keep that symmetry."]}, "run_times": {"this_property": ["Our DFT code, r²SCAN+U single point with Bader charges (52 atoms, 54 k-points, spin-polarised): 1.8 min on 16 vCPUs (AMD EPYC)."]}}